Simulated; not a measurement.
{"material": "amorphous SiO₂/largely crystalline HfO₂ with an oxide layer of 50% Tb and 50% Zr", "family": "dipole layers between amorphous silica and largely crystalline hafnia", "design": {"dopant": "Zr", "codopant": "Tb", "share": 50}, "added_cations_1e14_per_cm2": {"Tb": 3.63, "Zr": 3.63}, "method": "Learned potentials made this structure. NEP89 quenched the two films, and PET-MAD relaxed them, and then, with every mass set to 25 u, melted the middle of the stack at 5000 K, held it at 3200 K for 4.5 ps, cooled it to 1400 K in 9 ps and then to 100 K, and relaxed it. r²SCAN in our DFT code at 500 eV (PAW, Γ point, dipole correction) then relaxed it for up to 12 steps, towards 0.12 eV/Å. Atoms tagged 0 stayed where the potentials put them, and those tagged 2 moved as one body. The undoped stacks' and crystalline oxides' values were calculated beforehand in our DFT code, with the same PAW files. A threshold shift is the vacuum step of a blank, which is the same stack with a layer of HfO₂, less this stack's. The learned potential is poor for open 4f shells, so it melted Y in place of Tb, and only the DFT relaxation tells the two apart. There Tb is trivalent, with its 4f electrons held in the core, so their levels are left out of the gap.", "check_against_measurements": "This method missed its check: for six elements, differences between mean shifts were 0.32 V off, where 0.25 was allowed and predicting no change gives 0.44. That supports a large change's direction, and not its size. The other quantities are unchecked. No measured shift was compared for Tb. No measured shift was compared for Zr.", "limits": "There is no silicon channel, gate metal or fixed charge, and the layer was put at the interface by hand. The potentials have no explicit long-range electrostatics. PET-MAD's energies favour large dipoles more than r²SCAN's do, so it probably exaggerates differences between layers. The slab's free faces can set its gap. The melt's height is fixed by an assumed volume for each oxide, which the added thickness mostly repeats.", "note": "This is one small glass. Its step scatters from glass to glass by 0.6 to 1.2 V, depending on the layer, so only the mean of many is a prediction. A state's shares are as our DFT code divides it among the atoms, and another division would give other shares.", "caution": "Some of these results are doubtful; see the notes after them.", "zero_of_the_shifts": "The blank only adds HfO₂ to HfO₂, which should shift nothing, yet its vacuum step lies 0.26 ± 0.05 V from that of the stack with no layer, for an unknown cause. So the zero of these shifts is unsure by about that much, and those from the blank were mostly more negative than the measured ones.", "threshold_shift_of_all_cells_V": {"mean": -0.348, "standard_error": 0.06, "cells": 125, "mean_from_the_stack_with_no_layer": -0.085}, "r2SCAN": {"vacuum_step_hafnia_less_silica_eV": -1.585, "slab_gap_eV": 3.907, "highest_filled_state_shares": {"O": 0.96, "Si": 0.01, "Hf": 0.01, "Tb": 0.01, "Zr": 0.01}, "lowest_empty_state_shares": {"O": 0.39, "Si": 0.0, "Hf": 0.61, "Tb": 0.0, "Zr": 0.0}, "threshold_shift_V": 0.569, "largest_force_left_eV_per_angstrom": 0.098, "dopants": {"Tb": {"effective_coordination_number": 5.58, "oxygen_bond_angstrom": 2.28, "share_of_its_oxygens_on_Si": 0.32, "share_of_its_oxygens_on_Hf": 0.68}, "Zr": {"effective_coordination_number": 4.93, "oxygen_bond_angstrom": 2.067, "share_of_its_oxygens_on_Si": 0.47, "share_of_its_oxygens_on_Hf": 0.47}}, "Si_O_Si_bridges": 42, "oxygens_on_one_Si": 12, "O_O_bonds": 0}, "structure_from_the_learned_potentials": {"cell_angstrom": [10.5, 10.5, 29.0], "elements": "O Si O O O Si Si Si Si O O Si O O O O Si O O O O O O Si O Si O O O O O Si O O O O Si O O Si O O Si O Si Si O O O Si Si Si Si O Si Si O Si O O O Si Si O O O O O O O O O O Hf O O O Hf Hf Hf O O O Hf O O O O Hf Hf Hf Hf O Hf Hf O O O O O Hf Hf O O O Hf Hf Hf O O O O O O O Hf O O O O O O O Hf O O Hf Hf Hf O O Hf O O O O Hf O O O O O O Hf O O Tb Zr O O Zr O O Zr O O Tb Tb O Zr O O O O Tb O", "tags": "1001110111111100000110001101011101111010101110000101000111010000011100012222111221212111111121221122212122212222111211122112121221112211221122121111111111111111111111", "positions_angstrom": [[5.694, 7.213, 11.93], [4.524, 10.298, 5.782], [1.972, 4.996, 6.328], [3.383, 0.22, 9.652], [2.16, 6.498, 14.132], [4.226, 3.209, 11.926], [3.104, 3.962, 6.898], [1.946, 6.836, 12.508], [4.615, 7.37, 10.73], [0.741, 8.492, 10.22], [0.87, 5.695, 12.08], [0.629, 9.31, 11.6], [3.442, 4.308, 12.771], [9.615, 4.053, 11.004], [4.598, 0.019, 7.42], [3.506, 0.895, 5.118], [0.924, 6.164, 6.793], [7.426, 4.479, 6.175], [9.435, 8.549, 8.492], [3.161, 7.09, 11.47], [7.821, 8.286, 10.954], [1.912, 10.171, 6.723], [0.801, 6.593, 8.362], [9.848, 1.529, 6.126], [1.195, 8.272, 12.688], [7.307, 7.017, 11.858], [3.828, 8.836, 5.558], [7.207, 0.034, 12.238], [4.62, 3.964, 6.231], [8.916, 3.751, 16.178], [4.837, 6.23, 9.615], [10.389, 7.531, 9.265], [3.237, 8.404, 8.076], [3.188, 1.991, 11.618], [7.963, 7.194, 13.383], [4.137, 8.232, 14.252], [3.003, 0.468, 11.211], [7.57, 10.186, 7.375], [0.591, 3.356, 13.266], [2.565, 8.672, 6.602], [9.625, 9.701, 12.124], [9.697, 3.078, 6.532], [10.283, 4.507, 12.423], [3.793, 9.957, 12.216], [3.828, 9.766, 13.845], [2.15, 1.126, 6.001], [9.974, 0.565, 7.439], [9.91, 5.659, 6.409], [6.497, 2.114, 6.762], [4.731, 4.685, 9.215], [7.138, 0.727, 6.191], [8.207, 9.835, 11.217], [8.919, 4.444, 6.881], [8.658, 4.427, 8.499], [4.135, 9.626, 8.704], [8.756, 5.063, 10.047], [4.924, 8.749, 9.864], [1.196, 7.197, 15.376], [6.092, 4.233, 8.377], [1.419, 0.176, 11.421], [2.488, 2.455, 6.897], [8.942, 10.105, 8.257], [6.124, 3.7, 6.834], [1.508, 7.546, 6.119], [8.492, 1.073, 5.346], [7.5, 5.601, 10.992], [8.589, 0.068, 9.802], [9.547, 6.459, 10.063], [3.309, 4.565, 8.363], [6.03, 0.002, 5.246], [0.724, 1.404, 5.269], [4.71, 3.744, 10.489], [3.68, 2.751, 22.064], [5.43, 3.867, 22.345], [0.183, 5.277, 21.863], [5.423, 5.238, 23.814], [5.353, 6.567, 20.172], [7.039, 0.288, 19.764], [6.988, 5.321, 19.8], [7.183, 1.284, 23.454], [7.181, 0.028, 21.872], [2.683, 0.481, 17.571], [1.929, 10.488, 23.826], [5.468, 4.081, 16.78], [7.177, 8.001, 22.055], [5.471, 9.356, 20.283], [1.738, 9.282, 20.156], [10.382, 1.684, 18.339], [1.78, 8.075, 18.437], [3.609, 0.043, 19.586], [0.443, 5.395, 19.755], [1.348, 0.217, 16.021], [3.668, 5.278, 21.863], [8.984, 3.256, 18.215], [8.934, 3.866, 22.348], [8.927, 5.241, 23.815], [2.03, 1.306, 19.946], [5.467, 4.029, 20.284], [8.935, 10.488, 23.824], [5.43, 10.489, 23.828], [5.428, 9.119, 22.355], [3.872, 5.171, 19.616], [3.677, 0.027, 21.871], [7.553, 7.061, 18.864], [0.182, 2.751, 22.066], [3.674, 6.529, 23.448], [1.931, 3.868, 22.351], [0.272, 0.24, 19.695], [0.182, 0.029, 21.867], [0.176, 8.003, 22.058], [5.434, 2.431, 23.874], [1.923, 7.682, 23.878], [5.265, 0.915, 18.823], [3.899, 3.738, 18.114], [0.264, 9.525, 17.92], [3.682, 1.282, 23.454], [3.678, 8.748, 18.618], [0.289, 4.268, 18.168], [8.586, 7.767, 16.178], [1.933, 2.431, 23.882], [5.428, 7.679, 23.876], [8.961, 4.457, 20.058], [8.002, 1.877, 19.307], [7.175, 6.532, 23.444], [1.436, 2.378, 15.837], [7.173, 5.277, 21.859], [5.601, 7.951, 18.668], [8.928, 9.119, 22.351], [0.182, 1.28, 23.455], [8.363, 2.199, 13.627], [7.11, 4.249, 18.086], [8.891, 8.362, 18.084], [7.184, 2.752, 22.061], [8.924, 7.681, 23.875], [7.178, 9.589, 18.139], [10.042, 0.638, 15.23], [1.926, 9.119, 22.352], [3.676, 8.002, 22.064], [2.015, 4.088, 20.199], [0.551, 8.679, 15.304], [1.927, 5.239, 23.825], [8.932, 2.432, 23.881], [8.962, 9.616, 20.062], [0.176, 6.533, 23.448], [9.142, 4.844, 13.538], [5.407, 8.43, 16.665], [5.71, 0.215, 16.576], [9.821, 2.606, 14.781], [6.464, 5.695, 15.616], [4.788, 6.171, 17.827], [8.459, 5.895, 15.117], [3.981, 4.901, 15.633], [2.228, 6.474, 19.509], [4.591, 6.898, 15.703], [5.487, 2.619, 12.719], [2.463, 10.353, 14.497], [8.922, 9.306, 14.496], [1.951, 2.688, 18.19], [2.348, 7.311, 16.562], [6.599, 1.342, 13.714], [4.952, 0.231, 14.46], [7.384, 0.022, 15.226], [0.082, 6.044, 15.521], [10.362, 7.113, 18.808], [2.354, 4.099, 14.513], [5.867, 2.388, 15.9]]}, "structure_after_r2SCAN": {"cell_angstrom": [10.5, 10.5, 29.0], "elements": "O Si O O O Si Si Si Si O O Si O O O O Si O O O O O O Si O Si O O O O O Si O O O O Si O O Si O O Si O Si Si O O O Si Si Si Si O Si Si O Si O O O Si Si O O O O O O O O O O Hf O O O Hf Hf Hf O O O Hf O O O O Hf Hf Hf Hf O Hf Hf O O O O O Hf Hf O O O Hf Hf Hf O O O O O O O Hf O O O O O O O Hf O O Hf Hf Hf O O Hf O O O O Hf O O O O O O Hf O O Tb Zr O O Zr O O Zr O O Tb Tb O Zr O O O O Tb O", "tags": "1001110111111100000110001101011101111010101110000101000111010000011100012222111221212111111121221122212122212222111211122112121221112211221122121111111111111111111111", "positions_angstrom": [[5.815, 7.184, 11.834], [4.524, 10.298, 5.782], [1.972, 4.996, 6.328], [3.377, 0.202, 9.651], [2.464, 6.59, 13.934], [4.373, 3.22, 11.921], [3.104, 3.962, 6.898], [2.104, 6.852, 12.342], [4.757, 7.401, 10.627], [0.822, 8.596, 10.1], [1.142, 5.633, 11.9], [0.711, 9.325, 11.525], [3.586, 4.32, 12.75], [9.81, 4.024, 10.853], [4.598, 0.019, 7.42], [3.506, 0.895, 5.118], [0.924, 6.164, 6.793], [7.426, 4.479, 6.175], [9.435, 8.549, 8.492], [3.28, 7.196, 11.314], [7.901, 8.281, 10.884], [1.912, 10.171, 6.723], [0.801, 6.593, 8.362], [9.848, 1.529, 6.126], [1.191, 8.189, 12.557], [7.431, 6.992, 11.784], [3.828, 8.836, 5.558], [7.263, 0.013, 12.19], [4.62, 3.964, 6.231], [9.295, 3.676, 15.93], [4.922, 6.251, 9.52], [10.423, 7.563, 9.257], [3.237, 8.404, 8.076], [3.388, 1.944, 11.685], [8.132, 7.155, 13.278], [4.504, 8.196, 14.101], [3.122, 0.453, 11.231], [7.57, 10.186, 7.375], [0.86, 3.289, 13.049], [2.565, 8.672, 6.602], [9.702, 9.709, 12.029], [9.697, 3.078, 6.532], [10.558, 4.454, 12.229], [3.979, 9.894, 12.114], [4.127, 9.717, 13.728], [2.15, 1.126, 6.001], [9.974, 0.565, 7.439], [9.91, 5.659, 6.409], [6.497, 2.114, 6.762], [4.741, 4.698, 9.189], [7.138, 0.727, 6.191], [8.256, 9.832, 11.169], [8.919, 4.444, 6.881], [8.658, 4.427, 8.499], [4.135, 9.626, 8.704], [8.863, 5.06, 10.018], [5.051, 8.779, 9.771], [1.517, 7.19, 15.208], [6.092, 4.233, 8.377], [1.545, 0.177, 11.526], [2.488, 2.455, 6.897], [8.942, 10.105, 8.257], [6.124, 3.7, 6.834], [1.508, 7.546, 6.119], [8.492, 1.073, 5.346], [7.605, 5.554, 10.962], [8.607, 0.101, 9.777], [9.64, 6.48, 10.11], [3.309, 4.565, 8.363], [6.03, 0.002, 5.246], [0.724, 1.404, 5.269], [4.723, 3.758, 10.454], [4.143, 2.717, 21.806], [5.893, 3.834, 22.087], [0.646, 5.244, 21.605], [5.887, 5.205, 23.556], [5.819, 6.511, 19.927], [7.483, 0.243, 19.518], [7.448, 5.254, 19.547], [7.646, 1.251, 23.197], [7.644, -0.006, 21.615], [3.129, 0.474, 17.361], [2.392, 10.455, 23.569], [5.866, 4.038, 16.531], [7.641, 7.968, 21.798], [5.924, 9.309, 20.034], [2.195, 9.262, 19.916], [10.834, 1.614, 18.041], [2.242, 8.036, 18.229], [4.043, 0.028, 19.355], [0.89, 5.348, 19.499], [1.64, 0.197, 15.906], [4.132, 5.245, 21.605], [9.431, 3.204, 17.949], [9.397, 3.833, 22.09], [9.39, 5.207, 23.557], [2.451, 1.281, 19.727], [5.922, 3.982, 20.034], [9.399, 10.455, 23.567], [5.894, 10.456, 23.57], [5.891, 9.086, 22.097], [4.321, 5.129, 19.373], [4.14, -0.007, 21.613], [8.002, 7.002, 18.636], [0.646, 2.718, 21.808], [4.137, 6.496, 23.191], [2.394, 3.835, 22.094], [0.708, 0.217, 19.455], [0.645, -0.005, 21.609], [0.64, 7.969, 21.801], [5.897, 2.398, 23.616], [2.386, 7.648, 23.62], [5.71, 0.909, 18.634], [4.36, 3.685, 17.899], [0.718, 9.497, 17.707], [4.145, 1.248, 23.197], [4.134, 8.748, 18.352], [0.722, 4.234, 17.904], [8.947, 7.67, 16.003], [2.396, 2.397, 23.624], [5.891, 7.645, 23.619], [9.419, 4.395, 19.803], [8.505, 1.799, 19.059], [7.638, 6.498, 23.186], [1.76, 2.33, 15.64], [7.636, 5.244, 21.601], [6.042, 7.893, 18.439], [9.392, 9.086, 22.093], [0.646, 1.246, 23.197], [8.651, 2.158, 13.36], [7.538, 4.188, 17.836], [9.324, 8.304, 17.882], [7.648, 2.719, 21.803], [9.387, 7.648, 23.618], [7.605, 9.529, 17.912], [10.361, 0.562, 15.019], [2.389, 9.086, 22.094], [4.139, 7.968, 21.806], [2.459, 4.051, 19.94], [0.814, 8.628, 15.205], [2.39, 5.206, 23.567], [9.395, 2.398, 23.624], [9.417, 9.553, 19.818], [0.64, 6.5, 23.19], [9.448, 4.855, 13.343], [5.866, 8.332, 16.432], [6.015, 0.137, 16.408], [10.121, 2.482, 14.512], [6.824, 5.598, 15.418], [5.16, 6.137, 17.612], [8.794, 5.836, 14.946], [4.318, 4.851, 15.448], [2.676, 6.436, 19.277], [4.951, 6.842, 15.499], [5.716, 2.719, 12.644], [2.757, 10.209, 14.427], [9.163, 9.251, 14.343], [2.4, 2.656, 17.954], [2.717, 7.268, 16.352], [6.832, 1.434, 13.632], [5.22, 0.231, 14.314], [7.708, 0.067, 15.098], [0.506, 5.927, 15.326], [10.816, 7.076, 18.579], [2.472, 4.229, 14.5], [6.251, 2.346, 15.65]]}, "notes_on_the_results": {"known_limit": "Where our DFT code holds a lanthanide's 4f shell in the core, it uses pslibrary's PAW files with an added f projector. That projector was set by agreement with VASP, so a repeat in VASP isn't wholly independent. "}, "run_times": ["melt and quench of 2 cells with the learned potential PET-MAD, 64 runs (166 atoms): 2,493 to 5,575 s each on 4 vCPUs (AMD EPYC, Intel Xeon).", "r²SCAN relaxation in our DFT code, 127 runs (166 atoms): 112 to 939 s each on 16 vCPUs (AMD EPYC, Intel Xeon).", "HSE06 single point in our DFT code, 4 runs (166 atoms): 434 to 899 s each on 16 vCPUs (AMD EPYC, Intel Xeon)."]}